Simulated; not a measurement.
{"formula": "ZnNiTcO4", "space_group": "P1", "property": "magnetic ground state among collinear orders", "method": {"name": "r²SCAN+U (U = 2.4 eV on Ni)", "program": "dft", "known_error": "On oxides and halides with a U in our tests, it told rightly whether a magnet has a net moment or is an antiferromagnet in 158 of 184, missed measured ordered moments by 0.3 μB on average, and gave an order to 10 of 11 that really have none. Its competing phases and elements may have used any of our builds. Put on one zero, their energies agreed within 0.13 meV per atom in nine of ten, but about one magnetic run in fifty ended in another state."}, "notes": ["The moments are spins alone, and a site's is that within a sphere whose radius is about 0.4 of its atom's shortest bond. That holds only a third to three quarters of a 4d or 5d ion's spin.", "A label such as Ni2 counts that element's sites, in the structure's order.", "With a U, an order of the d orbitals can distort a crystal far more than it really does."], "caution": "Some of these results are doubtful; see the notes after them.", "structure": {"cell": {"a": 5.702, "b": 5.987, "c": 6.002, "alpha": 118.07, "beta": 118, "gamma": 91.43}, "sites": [["Zn", "1a", 0, 0, 0], ["Zn", "1a", 0.3637, 0.1151, 0.7321], ["Ni", "1a", 0.6024, 0.8575, 0.188], ["Ni", "1a", 0.9923, 0.4845, 0.9868], ["Tc", "1a", 0.5128, 0.4903, 0.4764], ["Tc", "1a", 0.9603, 0.492, 0.4801], ["O", "1a", 0.198, 0.7176, 0.9306], ["O", "1a", 0.2308, 0.2661, 0.4782], ["O", "1a", 0.2338, 0.7099, 0.4656], ["O", "1a", 0.2568, 0.2654, 0.0275], ["O", "1a", 0.7291, 0.7034, 0.9216], ["O", "1a", 0.7408, 0.2458, 0.5073], ["O", "1a", 0.7437, 0.75, 0.4783], ["O", "1a", 0.7672, 0.2585, 0.0325]], "relaxed_in": "r²SCAN+U (U = 2.4 eV on Ni)", "starting_structure": "a calculated one from the Materials Project"}, "values": {"magnetic_order": "antiferromagnetic", "kind_of_order_is_decided_in_this_method": true, "net_moment_μB_per_formula_unit": 0.0, "site_moments_μB": {"Ni2": [1.66, -1.66], "Ni1": [1.61, -1.61], "Tc1": [1.27, -1.27], "Tc2": [1.29, -1.29], "O2": [0.03, -0.03], "O6": [0.05, -0.05], "O7": [0.04, -0.04], "O4": [0.05, -0.05], "O8": [0.04, -0.04], "O1": [0.07, -0.07]}, "list_of_orders": [{"order": "the ground state's order (spins opposed in all of the Tc1–Tc2 pairs at 2.53 Å, none of the Ni2–Tc2 pairs at 2.98 Å, all at 3.02 Å, all of the Ni2–Tc1 pairs at 3.02 Å, none of the Ni1–Tc2 pairs at 3.40 Å, 2/3 of the Ni1–Tc1 pairs at 3.52 Å and none of the Ni1–Ni2 pairs at 3.83 Å)", "energy_meV_per_magnetic_atom": -13.7}, {"order": "spins opposed in all of the Tc1–Tc2 pairs at 2.53 Å, none of the Ni2–Tc2 pairs at 2.98 Å, all at 3.02 Å, all of the Ni2–Tc1 pairs at 3.02 Å, all of the Ni1–Tc2 pairs at 3.40 Å, 1/3 of the Ni1–Tc1 pairs at 3.52 Å and all of the Ni1–Ni2 pairs at 3.83 Å", "energy_meV_per_magnetic_atom": -13.1}, {"order": "spins opposed in all of the Tc1–Tc2 pairs at 2.53 Å, all of the Ni2–Tc2 pairs at 2.98 Å, all at 3.02 Å, half of the Ni2–Tc1 pairs at 3.02 Å, all of the Ni1–Tc2 pairs at 3.40 Å, 2/3 of the Ni1–Tc1 pairs at 3.52 Å and none of the Ni1–Ni2 pairs at 3.83 Å", "energy_meV_per_magnetic_atom": -12.3}, {"order": "spins opposed in all of the Tc1–Tc2 pairs at 2.53 Å, none of the Ni2–Tc2 pairs at 2.98 Å, none at 3.02 Å, all of the Ni2–Tc1 pairs at 3.02 Å, none of the Ni1–Tc2 pairs at 3.40 Å, all of the Ni1–Tc1 pairs at 3.52 Å and none of the Ni1–Ni2 pairs at 3.83 Å", "energy_meV_per_magnetic_atom": 0}, {"order": "Ni opposed to Tc (spins opposed in none of the Tc1–Tc2 pairs at 2.53 Å, all of the Ni2–Tc2 pairs at 2.98 Å, all at 3.02 Å, all of the Ni2–Tc1 pairs at 3.02 Å, all of the Ni1–Tc2 pairs at 3.40 Å, all of the Ni1–Tc1 pairs at 3.52 Å and none of the Ni1–Ni2 pairs at 3.83 Å)", "energy_meV_per_magnetic_atom": 89}]}, "ground_state": {"method": "r²SCAN+U", "program": "dft", "energy_above_hull_meV_per_atom": 58}, "notes_on_the_results": {"notes": ["By their coarse meshes of k-points, the list's energies can be several meV off.", "The crystal's relaxation began in space group Cm with 14 atoms in the primitive cell, and didn't keep that symmetry.", "The crystal lies 58 meV per atom above another structure of this formula, one from our own calculations in space group Imm2.", "Spins are opposed in all of the Tc1–Tc2 pairs at 2.54 Å and in none of the Ni2–Tc2 pairs at 2.98 Å. The spins form (1 −1 1) layers 1.3 to 1.7 Å apart, two up and two down.", "This is the lowest state found from 37 collinear starts. The list's distances and energies, per Ni or Tc atom, are from rougher runs with fewer k-points, on the structure relaxed from parallel spins. With the two compared states relaxed and with the full k-points, this state lies 14.9 meV per Ni or Tc atom below the state that parallel spins led to. Some spins of a parallel start turned over by themselves, so there is no relaxed parallel state to compare with. The list leaves out further states, from −11.3 up.", "The electrons with a U may settle in several states, and this is the lowest that a search found in this cell. The orbitals with a U have less symmetry than the starting structure, and the atoms were free to follow.", "The crystal has moments on Tc, which has no U, and in our tests on such compounds the gap in r²SCAN+U was typically a third of HSE06's."]}}